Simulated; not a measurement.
{"material": "amorphous SiO₂/largely crystalline HfO₂ with an oxide layer of 75% Zr and 25% P", "family": "dipole layers between amorphous silica and largely crystalline hafnia", "design": {"dopant": "P", "codopant": "Zr", "share": 75}, "added_cations_1e14_per_cm2": {"P": 1.81, "Zr": 5.44}, "method": "Learned potentials made this structure. NEP89 quenched the two films, and PET-MAD relaxed them, and then, with every mass set to 25 u, melted the middle of the stack at 5000 K, held it at 3200 K for 4.5 ps, cooled it to 1400 K in 9 ps and then to 100 K, and relaxed it. r²SCAN at 500 eV (PAW, Γ point, dipole correction) then relaxed it for up to 12 steps, towards 0.12 eV/Å. Atoms tagged 0 stayed where the potentials put them, and those tagged 2 moved as one body. The undoped stacks' and crystalline oxides' values were calculated beforehand in the DFT code, with the same PAW files. A threshold shift is the vacuum step of a blank, which is the same stack with a layer of HfO₂, less this stack's. In trials with P alone, no chain of bonds joined the silica to the hafnia in 3 of 16 cells. The shift of such a cell is that of two separate faces with the oxide between them, and not of a bonded gate stack.", "check_against_measurements": "This method missed its check: for six elements, differences between mean shifts were 0.32 V off, where 0.25 was allowed and predicting no change gives 0.44. That supports a large change's direction, and not its size. The other quantities are unchecked. No measured shift was compared for P. No measured shift was compared for Zr.", "limits": "There is no silicon channel, gate metal or fixed charge, and the layer was put at the interface by hand. The potentials have no explicit long-range electrostatics. PET-MAD's energies favour large dipoles more than r²SCAN's do, so it probably exaggerates differences between layers. The slab's free faces can set its gap. The melt's height is fixed by an assumed volume for each oxide, which the added thickness mostly repeats.", "note": "This is one small glass. Its step scatters from glass to glass by 0.6 to 1.2 V, depending on the layer, so only the mean of many is a prediction. A state's shares are as the DFT code divides it among the atoms, and another division would give other shares.", "zero_of_the_shifts": "The blank only adds HfO₂ to HfO₂, which should shift nothing, yet its vacuum step lies 0.26 ± 0.05 V from that of the stack with no layer, for an unknown cause. So the zero of these shifts is unsure by about that much, and those from the blank were mostly more negative than the measured ones. This layer's mean shift is negative from the blank and positive from the stack with no layer, so the calculation doesn't show which way it moves a threshold.", "threshold_shift_of_all_cells_V": {"mean": -0.114, "standard_error": 0.075, "cells": 125, "mean_from_the_stack_with_no_layer": 0.138}, "r2SCAN": {"vacuum_step_hafnia_less_silica_eV": -1.884, "slab_gap_eV": 4.138, "highest_filled_state_shares": {"Si": 0.0, "O": 0.93, "Hf": 0.06, "Zr": 0.0, "P": 0.0}, "lowest_empty_state_shares": {"Si": 0.0, "O": 0.34, "Hf": 0.15, "Zr": 0.5, "P": 0.01}, "threshold_shift_V": -0.029, "largest_force_left_eV_per_angstrom": 0.119, "dopants": {"P": {"effective_coordination_number": 3.97, "oxygen_bond_angstrom": 1.537, "share_of_its_oxygens_on_Si": 0.12, "share_of_its_oxygens_on_Hf": 0.38}, "Zr": {"effective_coordination_number": 5.01, "oxygen_bond_angstrom": 2.078, "share_of_its_oxygens_on_Si": 0.3, "share_of_its_oxygens_on_Hf": 0.52}}, "Si_O_Si_bridges": 43, "oxygens_on_one_Si": 10, "O_O_bonds": 0}, "structure_from_the_learned_potentials": {"cell_angstrom": [10.5, 10.5, 30.0], "elements": "Si Si O O O O Si Si O Si Si Si O O Si O O O O O Si Si Si O Si Si O O Si Si O Si O O O O O Si Si O O O O O O O O O O O Si O Si O O O Si O O O Si O O O O O O O O Si Si O O O O O O O O Hf Hf O Hf Hf O O Hf O O Hf Hf O O O Hf O O O O O O O Hf O O Hf Hf Hf Hf O O Hf Hf O O O Hf Hf O O O O O O Hf O O Hf Hf O O O O Hf O O Hf O O O Hf O Hf O O O Zr O O O O Zr Zr O O O Zr O O O O Zr O P O Zr P O O", "tags": "0101000101110111110101010110000011101111000110111011010110100001100110101222221122222221122112121212111111122221122122211121221212122111112211111111111111111111111111111", "positions_angstrom": [[0.085, 1.847, 6.509], [1.018, 8.099, 9.502], [5.733, 1.923, 9.171], [1.346, 2.992, 11.86], [9.48, 2.924, 5.877], [9.494, 8.159, 6.448], [8.336, 3.964, 6.504], [0.567, 9.532, 12.141], [6.788, 7.422, 6.219], [3.004, 2.993, 11.754], [6.91, 1.653, 10.244], [3.368, 10.484, 12.852], [6.843, 3.628, 5.93], [3.856, 9.867, 14.304], [4.618, 7.963, 11.435], [3.524, 4.324, 12.597], [6.043, 7.478, 12.095], [0.012, 8.29, 13.016], [8.656, 5.58, 6.4], [8.242, 6.87, 13.49], [0.212, 9.227, 6.8], [10.35, 3.708, 11.744], [4.4, 2.756, 8.776], [6.817, 4.927, 12.753], [8.275, 7.118, 6.88], [8.759, 7.284, 9.952], [9.828, 0.042, 11.74], [4.267, 8.167, 5.437], [3.259, 9.254, 6.188], [3.869, 7.798, 8.556], [1.657, 8.867, 6.076], [5.261, 3.991, 6.191], [6.677, 2.719, 13.958], [8.041, 6.176, 10.879], [1.308, 8.939, 10.824], [4.216, 2.88, 5.566], [4.166, 9.475, 11.83], [5.922, 2.995, 15.357], [7.249, 6.396, 12.277], [3.581, 3.103, 10.188], [1.594, 2.156, 5.96], [10.28, 0.24, 6.313], [2.362, 7.375, 8.984], [4.822, 7.948, 9.837], [1.762, 10.346, 12.842], [8.092, 7.309, 8.501], [8.354, 1.576, 9.516], [3.59, 1.58, 12.424], [6.766, 2.857, 11.299], [3.715, 9.208, 7.758], [7.397, 3.415, 12.67], [8.453, 8.689, 10.655], [5.203, 6.975, 6.116], [9.988, 7.776, 15.513], [8.313, 3.641, 8.085], [9.022, 3.155, 12.607], [8.292, 9.955, 11.638], [0.012, 2.103, 8.11], [10.346, 7.008, 9.765], [4.516, 6.73, 7.556], [3.172, 1.799, 6.236], [5.078, 5.465, 5.491], [3.427, 1.845, 7.848], [3.478, 6.857, 11.816], [9.94, 3.602, 10.182], [3.462, 0.288, 5.68], [4.916, 3.97, 7.803], [6.212, 1.693, 16.269], [6.995, 0.275, 11.083], [9.313, 2.744, 8.978], [3.365, 5.883, 13.128], [0.502, 9.185, 8.418], [5.921, 9.488, 20.422], [4.35, 4.266, 22.75], [1.874, 2.511, 24.508], [4.683, 6.016, 24.562], [9.933, 2.508, 24.562], [1.874, 6.013, 24.508], [4.677, 6.461, 16.784], [9.631, 7.106, 17.361], [3.24, 9.512, 23.035], [7.123, 9.514, 24.506], [5.828, 7.762, 24.136], [0.576, 4.258, 24.137], [4.35, 0.764, 22.751], [1.822, 7.763, 22.549], [0.575, 7.759, 24.136], [2.921, 5.986, 21.037], [8.574, 10.427, 15.935], [0.579, 0.759, 24.138], [8.491, 9.512, 23.034], [2.948, 7.538, 18.906], [5.877, 7.295, 19.089], [9.603, 0.76, 22.75], [6.667, 10.47, 16.894], [7.073, 7.759, 22.549], [4.955, 9.587, 17.433], [1.874, 9.511, 24.508], [3.185, 9.409, 20.911], [7.124, 6.014, 24.509], [7.712, 7.146, 16.532], [7.765, 0.304, 18.589], [9.758, 9.949, 19.23], [8.183, 6.007, 20.842], [8.15, 2.522, 20.774], [1.678, 7.637, 20.53], [1.57, 4.505, 20.39], [3.239, 6.015, 23.035], [5.825, 0.762, 24.137], [4.682, 9.512, 24.562], [7.12, 2.511, 24.506], [7.308, 7.861, 20.371], [1.916, 0.626, 20.406], [9.933, 6.01, 24.56], [1.823, 4.262, 22.552], [7.888, 9.634, 13.153], [8.49, 2.509, 23.036], [8.49, 6.01, 23.034], [4.68, 2.515, 24.563], [8.401, 9.653, 20.904], [2.97, 4.719, 18.857], [0.812, 5.893, 17.38], [9.6, 4.258, 22.751], [0.632, 9.327, 20.567], [3.24, 2.514, 23.034], [7.072, 0.761, 22.55], [8.681, 5.116, 17.911], [5.825, 4.263, 24.138], [8.475, 4.309, 19.835], [7.07, 4.263, 22.552], [0.436, 6.167, 20.297], [1.823, 0.764, 22.55], [9.601, 7.761, 22.748], [4.559, 3.361, 19.406], [10.428, 3.821, 19.286], [0.153, 1.143, 19.95], [7.021, 0.805, 20.455], [5.356, 1.679, 19.943], [4.351, 7.764, 22.748], [9.933, 9.509, 24.561], [4.412, 8.954, 19.236], [0.405, 8.693, 17.924], [2.797, 6.23, 17.448], [6.394, 9.048, 15.396], [6.384, 4.332, 16.104], [2.667, 8.136, 16.293], [0.05, 6.394, 13.824], [4.441, 6.622, 14.142], [4.043, 2.642, 17.665], [2.663, 1.227, 16.159], [8.683, 8.071, 18.92], [6.517, 5.814, 17.426], [1.778, 9.887, 16.838], [2.068, 3.663, 16.437], [9.653, 2.264, 15.921], [6.332, 4.361, 19.099], [10.407, 4.049, 16.866], [10.473, 5.227, 12.244], [2.64, 10.379, 18.62], [2.857, 2.632, 20.674], [1.989, 6.047, 13.966], [4.499, 8.232, 15.299], [0.441, 0.073, 15.259], [3.203, 2.614, 16.364], [9.945, 5.029, 15.33], [8.26, 8.502, 14.679], [9.884, 0.769, 16.097], [4.228, 3.023, 15.25], [10.434, 0.605, 17.538]]}, "structure_after_r2SCAN": {"cell_angstrom": [10.5, 10.5, 30.0], "elements": "Si Si O O O O Si Si O Si Si Si O O Si O O O O O Si Si Si O Si Si O O Si Si O Si O O O O O Si Si O O O O O O O O O O O Si O Si O O O Si O O O Si O O O O O O O O Si Si O O O O O O O O Hf Hf O Hf Hf O O Hf O O Hf Hf O O O Hf O O O O O O O Hf O O Hf Hf Hf Hf O O Hf Hf O O O Hf Hf O O O O O O Hf O O Hf Hf O O O O Hf O O Hf O O O Hf O Hf O O O Zr O O O O Zr Zr O O O Zr O O O O Zr O P O Zr P O O", "tags": "0101000101110111110101010110000011101111000110111011010110100001100110101222221122222221122112121212111111122221122122211121221212122111112211111111111111111111111111111", "positions_angstrom": [[0.085, 1.847, 6.509], [1.031, 8.107, 9.493], [5.733, 1.923, 9.171], [1.406, 3.033, 11.853], [9.48, 2.924, 5.877], [9.494, 8.159, 6.448], [8.336, 3.964, 6.504], [0.626, 9.583, 12.104], [6.788, 7.422, 6.219], [3.06, 3.034, 11.754], [6.923, 1.652, 10.231], [3.439, 10.533, 12.851], [6.843, 3.628, 5.93], [3.919, 9.934, 14.318], [4.679, 8.002, 11.421], [3.59, 4.367, 12.593], [6.102, 7.495, 12.068], [0.068, 8.364, 13.014], [8.656, 5.58, 6.4], [8.306, 6.92, 13.468], [0.212, 9.227, 6.8], [10.412, 3.739, 11.721], [4.4, 2.756, 8.776], [6.888, 4.944, 12.753], [8.275, 7.118, 6.88], [8.785, 7.291, 9.938], [9.882, 0.075, 11.682], [4.267, 8.167, 5.437], [3.259, 9.254, 6.188], [3.869, 7.798, 8.556], [1.657, 8.867, 6.076], [5.261, 3.991, 6.191], [6.802, 2.73, 13.959], [8.089, 6.181, 10.874], [1.352, 8.948, 10.808], [4.216, 2.88, 5.566], [4.25, 9.51, 11.853], [6.074, 3.035, 15.359], [7.309, 6.416, 12.27], [3.617, 3.132, 10.19], [1.594, 2.156, 5.96], [10.28, 0.24, 6.313], [2.362, 7.375, 8.984], [4.838, 7.987, 9.822], [1.832, 10.389, 12.798], [8.092, 7.309, 8.501], [8.366, 1.568, 9.508], [3.655, 1.63, 12.433], [6.831, 2.853, 11.302], [3.715, 9.208, 7.758], [7.478, 3.435, 12.655], [8.499, 8.698, 10.647], [5.203, 6.975, 6.116], [10.12, 7.833, 15.473], [8.313, 3.641, 8.085], [9.101, 3.196, 12.606], [8.342, 9.982, 11.602], [0.012, 2.103, 8.11], [10.369, 7.012, 9.76], [4.516, 6.73, 7.556], [3.172, 1.799, 6.236], [5.078, 5.465, 5.491], [3.427, 1.845, 7.848], [3.539, 6.9, 11.806], [9.964, 3.604, 10.173], [3.462, 0.288, 5.68], [4.916, 3.97, 7.803], [6.38, 1.757, 16.301], [7.013, 0.264, 11.055], [9.313, 2.744, 8.978], [3.451, 5.928, 13.113], [0.502, 9.185, 8.418], [6.13, 9.518, 20.415], [4.565, 4.293, 22.738], [2.089, 2.538, 24.495], [4.898, 6.042, 24.549], [10.148, 2.535, 24.55], [2.089, 6.04, 24.496], [4.853, 6.516, 16.769], [9.805, 7.152, 17.319], [3.455, 9.539, 23.022], [7.338, 9.541, 24.494], [6.043, 7.788, 24.124], [0.791, 4.285, 24.125], [4.565, 0.79, 22.738], [2.038, 7.79, 22.537], [0.79, 7.786, 24.124], [3.142, 6.016, 21.021], [8.733, 10.5, 15.905], [0.794, 0.786, 24.125], [8.706, 9.538, 23.022], [3.148, 7.57, 18.889], [6.063, 7.324, 19.099], [9.818, 0.787, 22.737], [6.845, 10.526, 16.89], [7.288, 7.786, 22.537], [5.145, 9.648, 17.447], [2.089, 9.538, 24.495], [3.399, 9.434, 20.895], [7.339, 6.041, 24.497], [7.864, 7.213, 16.536], [7.958, 0.332, 18.579], [9.952, 9.975, 19.208], [8.386, 6.035, 20.826], [8.341, 2.545, 20.763], [1.9, 7.668, 20.522], [1.781, 4.541, 20.374], [3.454, 6.042, 23.023], [6.04, 0.789, 24.125], [4.897, 9.539, 24.549], [7.336, 2.538, 24.494], [7.511, 7.89, 20.361], [2.106, 0.649, 20.383], [10.148, 6.036, 24.547], [2.038, 4.289, 22.539], [7.969, 9.688, 13.134], [8.704, 2.536, 23.023], [8.705, 6.037, 23.022], [4.895, 2.542, 24.55], [8.612, 9.682, 20.892], [3.168, 4.762, 18.846], [0.986, 5.954, 17.385], [9.815, 4.285, 22.738], [0.842, 9.358, 20.533], [3.455, 2.541, 23.022], [7.288, 0.788, 22.538], [8.849, 5.158, 17.893], [6.04, 4.29, 24.126], [8.642, 4.336, 19.824], [7.285, 4.29, 22.539], [0.663, 6.202, 20.311], [2.038, 0.791, 22.537], [9.816, 7.788, 22.735], [4.746, 3.395, 19.384], [10.608, 3.879, 19.279], [0.357, 1.174, 19.92], [7.208, 0.831, 20.438], [5.557, 1.706, 19.883], [4.566, 7.791, 22.736], [10.148, 9.536, 24.549], [4.623, 8.975, 19.226], [0.572, 8.738, 17.878], [2.974, 6.268, 17.427], [6.533, 9.112, 15.384], [6.536, 4.38, 16.089], [2.84, 8.185, 16.304], [0.143, 6.45, 13.778], [4.531, 6.674, 14.125], [4.204, 2.704, 17.645], [2.784, 1.322, 16.153], [8.859, 8.1, 18.894], [6.69, 5.86, 17.41], [1.948, 9.953, 16.811], [2.255, 3.771, 16.422], [9.837, 2.327, 15.916], [6.524, 4.395, 19.081], [10.561, 4.116, 16.864], [10.546, 5.264, 12.218], [2.814, 10.414, 18.595], [3.072, 2.667, 20.662], [2.077, 6.108, 13.951], [4.636, 8.291, 15.274], [0.601, 0.131, 15.237], [3.359, 2.693, 16.349], [10.102, 5.124, 15.347], [8.388, 8.562, 14.65], [10.051, 0.829, 16.077], [4.388, 3.07, 15.232], [10.597, 0.655, 17.516]]}, "run_times": ["melt and quench of 2 cells with the learned potential PET-MAD, 64 runs (169 atoms): 2,249 to 5,240 s each on 4 vCPUs (AMD EPYC, Intel Xeon).", "r²SCAN relaxation, 126 runs (169 atoms): 118 to 813 s each on 16 vCPUs (AMD EPYC, Intel Xeon).", "HSE06 single point, 3 runs (169 atoms): 500 to 731 s each on 16 vCPUs (AMD EPYC)."]}